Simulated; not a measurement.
{"formula": "Tl4MoF7", "space_group": "C2/m", "property": "electric field gradients and quadrupole couplings", "method": {"name": "r²SCAN+U (U = 2.7 eV on Mo)", "program": "dft", "known_error": "In our tests on 74 crystals, none a known magnet or with a U, 83 quadrupole couplings lay typically 10% from the measured ones, but small ones can be far off, and in four salts with nearly degenerate d orbitals Fe's Mössbauer splittings were mostly 1.6 to 3 times too large."}, "notes": ["The gradients are for atoms at rest. Vzz is the tensor's principal value of largest size. A coupling is the size of eQVzz/h, for the isotope's tabulated quadrupole moment Q (Stone, IAEA, INDC(NDS)-0833, 2021). A site's number counts its element's sites in the structure's order.", "Spin–orbit coupling is left out, which can move the gradients at and beside Tl. In our tests it moved some heavy elements' by next to nothing, and Bi's in Bi₂Se₃ by over half.", "We haven't compared a gradient at Tl1 and Tl2 with measurement, so the known error doesn't cover it.", "The gradients are those of the magnetic state, whose order, uneven filling of the orbitals or slight distortion can give a site a gradient or an asymmetry that the structure's symmetry forbids. Where it makes a site's atoms differ, the largest is given. An NQR line leaves out the hyperfine field of that order, which would split it.", "The remaining notes are on the crystal's structure and ground state.", "The gap in r²SCAN+U may be too narrow, but a U on Mo or W can also open a gap in a crystal that is really a metal.", "r²SCAN+U can choose the wrong magnetic order, or give one to a crystal that really has none."], "values": {"sites": {"Tl1": {"Vzz_1e21_V_per_m2": -8.29, "asymmetry": 0.23}, "Tl2": {"Vzz_1e21_V_per_m2": -18.4, "asymmetry": 0.6}, "Mo": {"Vzz_1e21_V_per_m2": 6.94, "asymmetry": 0.8, "Vzz_axis": "along b (towards a neighbouring F)", "isotope": "95Mo", "quadrupole_coupling_size_MHz": 3.69, "highest_NQR_line_MHz": 1.01}, "F1": {"Vzz_1e21_V_per_m2": 12.1, "asymmetry": 0.11}, "F2": {"Vzz_1e21_V_per_m2": 7.12, "asymmetry": 0.15}, "F3": {"Vzz_1e21_V_per_m2": 6.12, "asymmetry": 0.26}, "F4": {"Vzz_1e21_V_per_m2": 2.07, "asymmetry": 0.06}}}, "structure": {"cell": {"a": 12.715, "b": 4.171, "c": 10.876, "beta": 120.93}, "sites": [["Tl", "4i", 0.1865, 0, 0.7959], ["Tl", "4i", 0.4041, 0, 0.5962], ["Mo", "2a", 0, 0, 0], ["F", "2b", 0, 0.5, 0], ["F", "4i", 0.0543, 0, 0.2128], ["F", "4i", 0.1817, 0, 0.0546], ["F", "4i", 0.2065, 0, 0.5695]], "relaxed_in": "r²SCAN+U (U = 2.7 eV on Mo)", "starting_structure": "a calculated one from the Alexandria database"}, "ground_state": {"method": "r²SCAN+U", "program": "dft", "energy_above_hull_meV_per_atom": 32, "magnetic_order": "antiferromagnetic"}, "notes_on_the_results": {"notes": ["By Löwdin's projections, Mo's d orbitals hold 4.08 electrons, and dxy + dx²−y² − (dxz + dyz)/2 − dz² is +0.07, with z along the axis of Vzz. These counts move charge from anions to cations, so they compare only between sites with like neighbours, and to about 0.03 electron. A positive imbalance makes Vzz more positive, but uneven p orbitals, which aren't counted, often outweigh it."]}, "run_times": {"this_property": ["r²SCAN+U single point with electric field gradients (24 atoms, 80 k-points, spin-polarised): 28 s on 16 vCPUs (AMD EPYC).", "r²SCAN+U single point (24 atoms, 80 k-points, spin-polarised): 56 s on 16 vCPUs (Intel Xeon).", "Together these used 22 vCPU-minutes."]}}